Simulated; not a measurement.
{"title": "C₂H₅* + H* → C₂H₆(g), at two neighbouring top atoms (N–C₂H₅ and N–H) on otherwise H-covered InN(000-1)", "sort": "recombinative desorption", "process": "epitaxy on InN from the vapour, or its doping, pretreatment or contamination", "equation": "C₂H₅* + H* → C₂H₆(g)", "surface": "H-covered InN(000-1): the face that ends in N. Three top atoms in four bear H, except at the reacting site. The site is two neighbouring top atoms (N and N), of which the first bears C₂H₅ and the second H. In the equation, * marks a group on the surface.", "series": [{"series": "recombinative desorption, as the crystal changes (reaction: C₂H₅* + H* → C₂H₆(g); face: (000-1); cover of the other sites: H; at two neighbouring top atoms (N–C₂H₅ and N–H), with one top atom in four uncovered)", "what_changes": "the crystal", "here": "InN"}, {"series": "recombinative desorption, as the reaction changes (crystal: InN; face: (000-1); cover of the other sites: H; site: two neighbouring top atoms)", "what_changes": "the reaction", "here": "C₂H₅* + H* → C₂H₆(g), at two neighbouring top atoms (N–C₂H₅ and N–H), with one top atom in four uncovered"}, {"series": "recombinative desorption, as the face changes (reaction: C₂H₅* + H* → C₂H₆(g); crystal: InN; cover of the other sites: H)", "what_changes": "the face", "here": "(000-1), at two neighbouring top atoms (N–C₂H₅ and N–H), with one top atom in four uncovered"}], "method": {"slab": "The slab has 8 atomic layers, and was built at the bulk's r²SCAN+rVV10 lattice constants. Its lowest two layers are held, as is the underside's ending of H on three dangling bonds in four and NH₃ on the fourth. The top's reconstruction and cover were chosen, and weren't tested against others. For this record DFT relaxed all but the 45 held atoms of the slab's 132 (In₄₈C₂H₃₁N₅₁), in a periodic cell of 12.25 by 12.25 Å at 120° (1.30 nm²) that is 27.5 Å high.", "dft": "Plane-wave PAW DFT in our DFT code, with a cutoff of 510 eV (around which the plane waves fade out), a 2×2 mesh of k-points shifted from Γ by 0.5 and 0.5 of a step, Gaussian smearing of 0.02 eV and a dipole correction. Each gas is one molecule in a box, at the same cutoff. Structures were converged on r²SCAN+rVV10's own forces, to 0.03 eV/Å unless a doubt says otherwise, by our optimiser, in which a learned potential only chooses the next point. Each energy is then a single point with a search for lower electronic states, magnetic ones included. The values in HSE06-D3(BJ), rev-vdW-DF2 and RPBE are such single points on r²SCAN+rVV10's structures, and not those methods' own minima or saddles. RPBE has no dispersion term, so can put a state that dispersion binds, as it does a large adsorbed molecule, far too high.", "search": "Paths were searched with the potential PET-MAD (PET-MAD-S 1.6, learned from r²SCAN without spin), with D3(BJ) added. From 1 choice of reacting atoms it relaxed 98 poses with the bonds half made, tried to climb from 4 of them to saddles, and drove the bonds from 26 other starts, and found 5 paths, repeats included. 2 of the lowest paths were then tried in DFT. The record gives one that runs downhill from the gas if there is one, and otherwise the lowest, preferring those without side reactions. Each saddle has a negative curvature in DFT, and was followed down on both sides. A lower path, or another reaction altogether, may exist.", "zero_point_terms": "They are harmonic, from the vibrations of 15 atoms at and around the reacting bonds, with all the others held. Each is for r²SCAN+rVV10's own states, and needn't suit a method whose value is between others.", "warnings": "The optimiser's points go through the program's interface for dynamics, which can warn of a trajectory's energy whenever the search jumps to an unrelated structure. A real change of electronic state at a given structure shows against its single point, and is then listed as a doubt."}, "known_errors": ["This sort of step missed our check against measurements. Against 6 measured barriers to the desorption of H₂ from Si, Ge and diamond, and of HCl and HBr from Ge, with zero-point terms added and the lowest of our mechanisms for each, r²SCAN+rVV10 was off by 0.33 eV on average (15% of their mean size), and too high in 4. On the same structures the error was 0.34 eV (15%) in HSE06-D3(BJ), 0.43 eV (19%) in rev-vdW-DF2, 0.49 eV (21%) in RPBE. Of 8 differences over 0.3 eV between those cases, r²SCAN+rVV10 had the right sign in 8, and was off by 0.63 eV (39%) on average. Most of the references rest on desorption peaks with an assumed prefactor, and are uncertain by about 15%. The largest misses, on diamond, are each for one mechanism. ", "In 94 random steps of this kind, a second search with two to four times the tries found a path more than 0.1 eV lower, or one with no barrier, in 6, where barriers averaged 1.0 eV. Six slower ones hadn't ended, and neither search can find a mechanism that wasn't among its routes.", "On our structures, mostly of non-metals, VASP's single points repeated 133 of r²SCAN+rVV10's barriers to 0.008 eV on average (1% of their mean size), and 159 reaction energies to 0.012 eV (1%). A finer k-mesh moved such values by under 0.01 eV on average (under 1%), and by 0.17 eV at most.", "Energies are electronic ones, extrapolated to no smearing, with no zero-point, thermal or entropy terms and no spin–orbit coupling. They hold for this slab and coverage, and the slab's size wasn't varied for this case."], "doubts": ["Some of these results are doubtful; see the notes after them."], "reacting_bonds": {"site_and_mechanism": "the two groups join and leave", "bonds_to_form": ["C126–H125"], "bonds_to_break": ["N6–C126", "N3–H125"]}, "outcome": "One saddle was found on the path.", "values": [{"quantity": "barrier", "definition": "The energy of the saddle less that of the surface before the step.", "eV": {"r²SCAN+rVV10": 3.76, "HSE06-D3(BJ)": 4.04, "rev-vdW-DF2": 3.81, "RPBE": 3.5}, "agreement": "The slab's 3 methods with dispersion span 0.28 eV, or 7% of r²SCAN+rVV10's value.", "zero_point_term_to_add_eV": {"r²SCAN+rVV10": -0.28}}, {"quantity": "reverse barrier", "definition": "The energy of the saddle less that of the path's end.", "eV": {"r²SCAN+rVV10": 0.25, "HSE06-D3(BJ)": 0.27, "rev-vdW-DF2": 0.17, "RPBE": 0.27}, "agreement": "The slab's 3 methods with dispersion span 0.10 eV, or 40% of r²SCAN+rVV10's value.", "zero_point_term_to_add_eV": {"r²SCAN+rVV10": -0.15}}, {"quantity": "largest rise", "definition": "Each method's own largest rise from one state to a later one, between the reactants and the products, among the states that it calculated. In r²SCAN+rVV10 it's from the surface before the step to the products apart.", "eV": {"r²SCAN+rVV10": 3.78, "HSE06-D3(BJ)": 4.09, "rev-vdW-DF2": 3.85, "RPBE": 3.5}, "agreement": "The slab's 3 methods with dispersion span 0.31 eV, or 8% of r²SCAN+rVV10's value.", "zero_point_term_to_add_eV": {"r²SCAN+rVV10": -0.13}}, {"quantity": "reaction energy", "definition": "The energy of the products apart less that of the surface before the step. It's negative where the step releases energy. The surface after is the lowest of 2 relaxed forms.", "eV": {"r²SCAN+rVV10": 3.78, "HSE06-D3(BJ)": 4.09, "rev-vdW-DF2": 3.85, "RPBE": 3.06}, "agreement": "The slab's 3 methods with dispersion agree on the sign, and span 0.31 eV, or 8% of r²SCAN+rVV10's value. RPBE, without dispersion, has the same sign as r²SCAN+rVV10.", "zero_point_term_to_add_eV": {"r²SCAN+rVV10": -0.13}}, {"quantity": "reaction energy before anything leaves", "definition": "The energy of the path's end less that of the surface before the step.", "eV": {"r²SCAN+rVV10": 3.51, "HSE06-D3(BJ)": 3.78, "rev-vdW-DF2": 3.64, "RPBE": 3.22}, "agreement": "The slab's 3 methods with dispersion agree on the sign, and span 0.27 eV, or 8% of r²SCAN+rVV10's value. RPBE, without dispersion, has the same sign as r²SCAN+rVV10.", "zero_point_term_to_add_eV": {"r²SCAN+rVV10": -0.12}}, {"quantity": "desorption energy of what leaves", "definition": "The energy of the products apart less that of the path's end. It includes the surface's relaxation afterwards, and no barrier to it was searched for.", "eV": {"r²SCAN+rVV10": 0.27, "HSE06-D3(BJ)": 0.31, "rev-vdW-DF2": 0.21, "RPBE": -0.16}, "agreement": "The slab's 3 methods with dispersion agree on the sign, and span 0.10 eV, or 37% of r²SCAN+rVV10's value. RPBE, without dispersion, has the opposite sign to r²SCAN+rVV10.", "zero_point_term_to_add_eV": {"r²SCAN+rVV10": -0.01}}], "rate_constants": {"about": "log₁₀ of rates in s⁻¹ over one saddle at one site, by harmonic transition-state theory. Each takes its method's energies, and r²SCAN+rVV10's quantum vibrations of the atoms that the zero-point terms cover, with those under 50 cm⁻¹ raised to that. The spread is that of the methods with dispersion. It isn't the whole error, since tunnelling, other paths, anharmonic motion and the other atoms' entropy are left out. None is given where a barrier is too low for the theory, or from a molecule that the method binds by under 3kT. They haven't been checked against measurements, and aren't rates of growth or etching.", "tables": [{"of": "From the surface before the step over the saddle.", "rates": [{"celsius": 400, "log10_per_second": {"r²SCAN+rVV10": -11.2, "HSE06-D3(BJ)": -13.3, "rev-vdW-DF2": -11.6, "RPBE": -9.2}, "spread_in_decades": 2.1}, {"celsius": 550, "log10_per_second": {"r²SCAN+rVV10": -6.3, "HSE06-D3(BJ)": -8.0, "rev-vdW-DF2": -6.6, "RPBE": -4.7}, "spread_in_decades": 1.7}, {"celsius": 700, "log10_per_second": {"r²SCAN+rVV10": -2.9, "HSE06-D3(BJ)": -4.3, "rev-vdW-DF2": -3.1, "RPBE": -1.5}, "spread_in_decades": 1.4}]}, {"of": "Backwards from the path's end over the saddle. The molecule can desorb instead, so this doesn't rank gases by how readily they react.", "rates": [{"celsius": 400, "log10_per_second": {"r²SCAN+rVV10": 11.2, "HSE06-D3(BJ)": 11.1, "rev-vdW-DF2": null, "RPBE": null}}, {"celsius": 550, "log10_per_second": {"r²SCAN+rVV10": 11.4, "HSE06-D3(BJ)": 11.3, "rev-vdW-DF2": null, "RPBE": null}}, {"celsius": 700, "log10_per_second": {"r²SCAN+rVV10": 11.5, "HSE06-D3(BJ)": 11.4, "rev-vdW-DF2": null, "RPBE": null}}]}]}, "states": {"about": "All of these are r²SCAN+rVV10's, unless a key names another method. An atom's number is its place in the cell, and a bonded neighbour is any atom within about 1.3 times the sum of the covalent radii, which at a saddle can be a mere contact. Energies count from the surface before the step, with any arriving gas far away. An imaginary wavenumber is from DFT's curvature along a direction that the optimiser's model gave, so its size is a lower limit. Atoms' moments are Hirshfeld's. A slab's gap and edges are those of the whole thin slab at its k-points, surface states and underside included, so they aren't the material's own. Those points omit Γ, so they can overstate even the slab's gap, and serve only to compare states. Where a molecule has no bound empty level, its LUMO is a state of its box. The dipole is the whole cell's, and is positive where its positive end is on top.", "in_order": [{"state": "the surface before the step", "is": "a minimum", "energy_eV": 0.0, "lengths_Å": {"C126–H125": 3.79, "N6–C126": 1.49, "N3–H125": 1.02}, "bonded_neighbours_Å": {"N3": "H125 1.02, In17 2.16, In15 2.17, In13 2.17", "N6": "C126 1.49, In17 2.17, In16 2.19, In20 2.19", "H125": "N3 1.02", "C126": "H132 1.10, H131 1.10, N6 1.49, C127 1.52"}, "bader_charges_e": {"N3": -1.41, "N6": -1.34, "H125": 0.34, "C126": 0.35}, "gap_eV": {"r²SCAN+rVV10": 1.38, "HSE06-D3(BJ)": 2.0}, "band_edges_from_the_vacuum_eV": {"r²SCAN+rVV10": {"highest_filled": -4.43, "lowest_empty": -3.06}, "HSE06-D3(BJ)": {"highest_filled": -4.84, "lowest_empty": -2.83}}, "dipole_e_Å": 0.2}, {"state": "the path's start", "is": "a minimum", "energy_eV": 0.0, "lengths_Å": {"C126–H125": 3.79, "N6–C126": 1.49, "N3–H125": 1.02}}, {"state": "the saddle", "is": "a saddle", "energy_eV": 3.76, "lengths_Å": {"C126–H125": 1.27, "N6–C126": 4.26, "N3–H125": 1.34}, "angles_deg": {"N6–C126–H125": 59, "N3–H125–C126": 175}, "imaginary_wavenumber_per_cm": 1234, "bonded_neighbours_Å": {"N3": "H125 1.34, In17 2.14, In15 2.16, In13 2.16", "N6": "In17 2.13, In20 2.14, In16 2.14", "H125": "C126 1.27, N3 1.34", "C126": "H132 1.09, H131 1.09, H125 1.27, C127 1.50"}, "bader_charges_e": {"N3": -1.27, "N6": -1.16, "H125": 0.23, "C126": -0.08}, "moments_muB": {"cell": 2.0, "N6": 0.77, "N3": 0.45, "C126": 0.31}, "gap_eV": {"r²SCAN+rVV10": 0.73, "HSE06-D3(BJ)": 1.52}, "dipole_e_Å": 0.16}, {"state": "the path's end", "is": "a minimum", "energy_eV": 3.51, "lengths_Å": {"C126–H125": 1.09, "N6–C126": 4.29, "N3–H125": 2.69}, "bonded_neighbours_Å": {"N3": "In17 2.13, In15 2.14, In13 2.14", "N6": "In17 2.13, In16 2.14, In20 2.14", "H125": "C126 1.09", "C126": "H132 1.09, H131 1.09, H125 1.09, C127 1.52"}, "bader_charges_e": {"N3": -1.15, "N6": -1.16, "H125": -0.01, "C126": 0.04}, "moments_muB": {"cell": -2.0, "N6": -0.77, "N3": -0.76}, "gap_eV": {"r²SCAN+rVV10": 0.68, "HSE06-D3(BJ)": 1.44}, "dipole_e_Å": 0.03}, {"state": "the surface after the step", "is": "a minimum", "bonded_neighbours_Å": {"N3": "In17 2.13, In15 2.14, In13 2.14", "N6": "In17 2.13, In20 2.14, In16 2.14"}, "bader_charges_e": {"N3": -1.16, "N6": -1.16}, "moments_muB": {"cell": 2.0, "N3": 0.77, "N6": 0.77}, "gap_eV": {"r²SCAN+rVV10": 0.66, "HSE06-D3(BJ)": 1.41}, "band_edges_from_the_vacuum_eV": {"r²SCAN+rVV10": {"highest_filled": -4.67, "lowest_empty": -4.02}, "HSE06-D3(BJ)": {"highest_filled": -5.01, "lowest_empty": -3.6}}, "dipole_e_Å": 0.02}, {"state": "the leaving gas", "is": "a molecule of C₂H₆", "lengths_Å": {"C126–H125": 1.09}, "bonded_neighbours_Å": {"H125": "C126 1.09", "C126": "H131 1.09, H132 1.09, H125 1.09, C127 1.52"}, "bader_charges_e": {"H125": -0.02, "C126": 0.06}, "homo_lumo_gap_eV": {"r²SCAN+rVV10": 8.37, "HSE06-D3(BJ)": 8.77}}]}, "structures": {"about": "Positions in Å of the reacting groups and the atoms that hold them, with the vacuum along +z. The slab is periodic in its plane, so two bonded atoms may be printed a cell apart. The minima and saddles are r²SCAN+rVV10's.", "the path's start": "N3 1.01 1.76 17.65; N6 4.11 3.56 17.77; In13 2.12 -0.01 17.03; In15 -1.07 1.83 17.03; In16 5.05 1.72 17.05; In17 2.07 3.54 17.03; In20 5.07 5.37 17.00; H125 1.01 1.76 18.67; C126 4.23 3.68 19.25; C127 3.39 2.70 20.05; H128 3.63 2.76 21.11; H129 2.32 2.93 19.94; H130 3.55 1.67 19.71; H131 5.29 3.54 19.53; H132 3.97 4.70 19.56", "the saddle": "N3 1.01 1.76 17.58; N6 4.10 3.54 17.45; In13 2.13 -0.01 17.04; In15 -1.08 1.84 17.05; In16 5.08 1.67 17.05; In17 2.02 3.55 16.97; In20 5.08 5.40 17.05; H125 1.09 1.83 18.91; C126 1.26 1.91 20.16; C127 1.76 0.57 20.63; H128 2.02 0.59 21.69; H129 1.00 -0.21 20.49; H130 2.66 0.27 20.08; H131 1.98 2.72 20.27; H132 0.28 2.20 20.54", "the path's end": "N3 1.01 1.75 17.42; N6 4.11 3.54 17.45; In13 2.14 -0.03 17.04; In15 -1.10 1.84 17.04; In16 5.08 1.67 17.05; In17 2.03 3.56 16.98; In20 5.08 5.41 17.05; H125 0.62 3.09 19.71; C126 1.25 2.93 20.59; C127 1.89 1.55 20.57; H128 2.43 1.34 21.49; H129 1.14 0.77 20.45; H130 2.61 1.45 19.75; H131 2.00 3.72 20.63; H132 0.60 3.05 21.47"}, "notes_on_the_results": {"doubts": ["The total spin changes between the path's start and the saddle. The crossing between the spin states wasn't calculated, and may lie higher or slow the step.", "The program warned of the electronic state or energy of the saddle (changed spin).", "The program warned of the electronic state or energy of the path's end (changed order)."]}, "run_times": ["relaxations with the learned potential PET-MAD and D3(BJ) (132 atoms): 95 s on 8 vCPUs (AMD EPYC).", "search for the step's paths with the learned potential PET-MAD and D3(BJ) (132 atoms): 8,434 s on 16 vCPUs (AMD EPYC).", "r²SCAN+rVV10 relaxation in our DFT code, with the learned potential PET-MAD choosing the steps, 4 runs (124 to 132 atoms): 100 to 1,107 s each on 16 vCPUs (AMD EPYC, Intel Xeon).", "r²SCAN+rVV10 single point in our DFT code, with a search for lower electronic states, 11 runs (124 to 132 atoms): 226 to 1,637 s each on 16 vCPUs (AMD EPYC, Intel Xeon).", "r²SCAN+rVV10 search for saddles and their ends in our DFT code, with the learned potential PET-MAD choosing the steps, 2 runs (132 atoms): 2,910 to 6,917 s each on 16 vCPUs (Intel Xeon).", "r²SCAN+rVV10 relaxation of a molecule in our DFT code, with the learned potential PET-MAD choosing the steps (8 atoms): 34 s on 8 vCPUs (Intel Xeon).", "r²SCAN+rVV10 single point of a molecule in our DFT code, with a search for lower electronic states (8 atoms): 23 s on 8 vCPUs (Intel Xeon).", "rev-vdW-DF2 single point of a molecule in our DFT code, with a search for lower electronic states (8 atoms): 25 s on 8 vCPUs (Intel Xeon).", "RPBE single point of a molecule in our DFT code, with a search for lower electronic states (8 atoms): 16 s on 8 vCPUs (Intel Xeon).", "HSE06-D3(BJ) single point of a molecule in our DFT code, with a search for lower electronic states (8 atoms): 29 s on 8 vCPUs (Intel Xeon).", "rev-vdW-DF2 single point in our DFT code, with a search for lower electronic states (132 atoms): 194 s on 16 vCPUs (AMD EPYC 9755).", "RPBE single point in our DFT code, with a search for lower electronic states (132 atoms): 349 s on 16 vCPUs (Intel Xeon).", "HSE06-D3(BJ) single point in our DFT code, with a search for lower electronic states (132 atoms): 32 s on one H100.", "rev-vdW-DF2 single points on 3 structures in our DFT code, with a search for lower electronic states (132 atoms): 2,224 s on 16 vCPUs (Intel Xeon).", "RPBE single points on 3 structures in our DFT code, with a search for lower electronic states (132 atoms): 1,351 s on 16 vCPUs (AMD EPYC 9755).", "HSE06-D3(BJ) single points on 3 structures in our DFT code, with a search for lower electronic states (132 atoms): 90 s on one H100.", "r²SCAN+rVV10 force constants by finite differences in our DFT code, 4 runs (124 to 132 atoms): 2,986 to 9,674 s each on 16 vCPUs (Intel Xeon, Intel Xeon 6975P-C).", "r²SCAN+rVV10 force constants by finite differences in our DFT code (8 atoms): 176 s on 8 vCPUs (Intel Xeon)."]}